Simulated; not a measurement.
{"formula": "C7H11NO7", "space_group": "P2_1", "property": "Bader charges", "method": {"name": "r²SCAN+rVV10, with Bader's analysis of the density", "program": "our DFT code", "known_error": "In our tests on over 100 crystals, our DFT code's and VASP's mean charges of an element differed by 0.01 e in the median, and by about 0.3 e at most, in perchlorates, where our DFT code's match a calculation with all the electrons."}, "notes": ["Sites are numbered by element in the order of the structure's list, and are given only where an element's atoms differ by 0.05 e or more.", "A Bader charge is not an oxidation state: in a salt it's usually smaller, and in an alloy it also counts how the atoms share the space.", "Our own script averages the atoms' charges, and gives any maximum of the density on a bond between two like atoms of a non-metal or metalloid to those atoms.", "The remaining notes are on the crystal's structure and ground state.", "In a crystal of molecules, the gap in r²SCAN+rVV10 was typically 35 to 45% narrower than by G₀W₀ in our tests."], "structure": {"cell": {"a": 6.98, "b": 6.244, "c": 10.045, "beta": 96.17}, "sites": [["C", "2a", 0.0153, 0, 0.4989], ["C", "2a", 0.1869, 0.4724, 0.1337], ["C", "2a", 0.1992, 0.4932, 0.5165], ["C", "2a", 0.2894, 0.5903, 0.7615], ["C", "2a", 0.3056, 0.6704, 0.1805], ["C", "2a", 0.3254, 0.535, 0.6233], ["C", "2a", 0.4849, 0.1135, 0.7795], ["H", "2a", 0.0134, 0.5489, 0.7134], ["H", "2a", 0.0785, 0.0557, 0.8387], ["H", "2a", 0.1585, 0.8713, 0.0338], ["H", "2a", 0.1894, 0.3568, 0.2156], ["H", "2a", 0.2488, 0.3972, 0.0498], ["H", "2a", 0.2596, 0.4542, 0.4248], ["H", "2a", 0.2444, 0.7456, 0.2647], ["H", "2a", 0.3023, 0.0141, 0.6359], ["H", "2a", 0.3554, 0.7564, 0.9868], ["H", "2a", 0.3778, 0.9598, 0.0957], ["H", "2a", 0.4776, 0.5312, 0.6094], ["O", "2a", 0.002, 0.036, 0.9133], ["O", "2a", 0.0931, 0.9939, 0.6181], ["O", "2a", 0.1098, 0.0117, 0.3981], ["O", "2a", 0.1171, 0.5847, 0.7977], ["O", "2a", 0.3635, 0.1389, 0.8574], ["O", "2a", 0.4294, 0.6405, 0.8428], ["O", "2a", 0.4515, 0.0377, 0.6584], ["N", "2a", 0.2974, 0.8251, 0.0684]], "relaxed_in": "r²SCAN+rVV10", "starting_structure": "a measured one from the Crystallography Open Database"}, "values": {"mean_charges_e": {"C": 0.84, "H": 0.36, "O": -1.24, "N": -1.17}, "charges_of_unlike_sites_e": {"C1": 1.71, "C2": 0.55, "C3": -0.03, "C4": 1.68, "C5": 0.3, "C6": -0.03, "C7": 1.72, "H1": 0.66, "H2": 0.62, "H3": 0.52, "H4": 0.06, "H5": 0.07, "H6": 0.11, "H7": 0.1, "H8": 0.66, "H9": 0.52, "H10": 0.51, "H11": 0.11, "O1": -1.17, "O2": -1.25, "O3": -1.25, "O4": -1.23, "O5": -1.24, "O6": -1.26, "O7": -1.24}, "mean_basin_volumes_Å3": {"C": 7.1, "H": 3.8, "O": 16.0, "N": 12.2}}, "ground_state": {"method": "r²SCAN+rVV10", "program": "our DFT code", "energy_above_hull_meV_per_atom": 159, "magnetic_order": "none"}, "notes_on_the_results": {"notes": ["The remaining notes are on the crystal's structure and ground state.", "Its volume ends 8% smaller than in the measured structure from which it began. The calculation leaves out thermal and zero-point expansion."]}, "run_times": {"this_property": ["Our DFT code, r²SCAN+rVV10 single point with Bader charges (52 atoms, 90 k-points): 24 s on 16 vCPUs (AMD EPYC)."]}}